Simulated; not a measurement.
{"formula": "ZnSiO3", "space_group": "Ibam", "property": "effective masses", "method": {"name": "r²SCAN without spin–orbit coupling or phonons, as the bare bands' conductivity masses, averaged over each edge's carriers at 300 K", "program": "The DFT code and BoltzTraP2 26.3.1", "known_error": "We have no test on bands as narrow as its holes', whose masses depend strongly on the functional, and whose real carriers often hop as small polarons, while in our tests the electrons' masses of 12 semiconductors were 8% off HSE06's."}, "notes": ["A carrier's mass is the harmonic mean over directions.", "The distance to the next band is the least at one k-point, among the states within 0.1 eV of the edge.", "Coordinates of k are in the reciprocal axes of the conventional cell.", "The remaining notes are on the crystal's structure and ground state.", "The gap in r²SCAN is typically 20 to 30% too narrow, by our tests."], "caution": "Some of these results are doubtful; see the notes after them.", "structure": {"cell": {"a": 9.385, "b": 9.625, "c": 5.469}, "sites": [["Zn", "8g", 0, 0.1886, 0.25], ["Si", "8j", 0.2084, 0.4179, 0], ["O", "8f", 0.3347, 0, 0.25], ["O", "8j", 0.12, 0.8963, 0], ["O", "8j", 0.1189, 0.274, 0]], "relaxed_in": "r²SCAN", "starting_structure": "a calculated one from the Alexandria database"}, "values": {"electron_mass_mₑ": 0.45, "electron_masses_by_direction_mₑ": {"along c": 0.43, "along a": 0.46, "along b": 0.47}, "electron_density_of_states_mass_mₑ": 0.45, "effective_density_of_conduction_states_at_300_K_per_cm3": 7.5e+18, "conduction_bottom_at": "Γ", "distance_to_the_next_conduction_band_eV": 2.68, "hole_mass_mₑ": 9.8, "hole_masses_by_direction_mₑ": {"along a": 8.2, "along c": 8.2, "along b": 16}, "hole_density_of_states_mass_mₑ": 14, "effective_density_of_valence_states_at_300_K_per_cm3": 1.3e+21, "valence_top_at": "near k = (0.73, 0, 0)", "distance_to_the_next_valence_band_eV": 0.0}, "ground_state": {"method": "r²SCAN", "program": "dft", "energy_above_hull_meV_per_atom": 39, "magnetic_order": "none"}, "notes_on_the_results": {"notes": ["HSE06 puts the valence top at zone-boundary point k = (0, 0.5, 0.5), so the holes' masses may differ from these.", "The remaining notes are on the crystal's structure and ground state.", "The crystal's relaxation moved far from the starting structure.", "Another structure of this formula, a measured one (COD 2106565) in space group C2/c, lies 11 meV per atom below the crystal."]}, "run_times": {"this_property": ["r²SCAN single point with band energies, 5 runs (20 atoms, 45 k-points): from 7 s (bands at 51 k-points) to 23 s (bands at 320 k-points) on 16 vCPUs (AMD EPYC), summing to 78 s.", "r²SCAN single point with band energies (20 atoms, 45 k-points, bands at 1 k-point): 22 s on 4 vCPUs (AMD EPYC).", "BoltzTraP2, band interpolation and Boltzmann transport (20 atoms, 9 bands, 485 irreducible k-points): 8 s on 4 vCPUs (AMD EPYC).", "Together these used 23 vCPU-minutes."]}}